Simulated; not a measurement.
{"material": "R-3m Ti₅Al₂C₃(0001) on P-6m2 WC(10-11)", "family": "joints between two conductors", "design": {"substrate": "WC", "film": "Ti5Al2C3", "fit": 1}, "method": "One abrupt interface between two stoichiometric slabs in vacuum, at 0 K, with the film strained to the substrate. Indices are on the axes of each space group's standard setting. Each crystal was relaxed beforehand in r²SCAN+rVV10 in VASP. The learned potential PET-MAD ranked its faces and endings, and with D3 chose the arrangement, and but for magnetic metals and some other magnets set the film's thinning and inner displacements and each slab's far face, which DFT holds as they are. r²SCAN+rVV10 in our DFT code (PAW, 480 eV, dipole correction) relaxed up to 6 Å on each side of the interface, and the same atoms of each slab alone, for up to three pairs of endings. The values are those of the pair with the highest work of separation less the cost of its two cuts, which is the potential's less what the bare slabs gain in DFT.", "check_against_measurements": {"summary": "The works were compared with published values for 30 pairs. The 6 pairs of solid elements, whose values rest on estimated surface energies, were 0.27 J/m² off (root mean square), but the 24 of a metal on a carbide, nitride or boride, mostly measured as liquid drops and then raised by 28% (the median by which the solid metals' calculated surface energies exceed their liquids' measured surface tensions), were 1.3 J/m² too high on average, and their differences hardly beat predicting none (1.15 against 1.26 J/m²). The work functions of 41 faces, nearly all of elements, were 0.31 eV off, and 0.11 eV too low on average. Works between other compounds, and the distance, are unchecked. About a fifth of the library was added after this comparison: most of its magnets, ordered alloys and semimetals, every crystal of over 24 atoms, and those with Pr, Nd or a noble gas.", "properties": {"work of separation": {"bar": "missed, with an error in a change of 1.18 J/m², against a bar of 0.45 and 1.44 for predicting no change", "least_change_taken_as_resolved": "1.45 J/m²"}, "contact potential": {"bar": "missed, with an error in a change of 0.41 eV, against a bar of 0.30 and 0.82 for predicting no change", "least_change_taken_as_resolved": "0.45 eV"}}}, "warnings": ["Nothing tests how far the two crystals would react in time, or whether this interface could be grown. Other faces, endings or oxygen contents can give very different values."], "substrate": {"formula": "WC", "space_group": "P-6m2", "lattice_lengths_A": [2.905, 2.905, 2.833], "face": "(10-11)", "cells_in_the_ending": 1, "outer_planes_before_relaxing": "W, C at 0.3 Å, W at 1.9 Å, C at 2.2 Å", "on_the_relaxed_bare_face": "each element's outermost atom lies at a depth of 0.0 Å for W and 0.2 Å for C", "bare_work_function_eV": 4.2}, "film": {"formula": "Ti5Al2C3", "space_group": "R-3m", "lattice_lengths_A": [3.061, 3.061, 48.44], "face": "(0001)", "cells_in_the_ending": 1, "outer_planes_before_relaxing": "Ti, C at 1.1 Å, Ti at 2.4 Å", "on_the_relaxed_bare_face": "each element's outermost atom lies at a depth of 0.0 Å for Ti, 1.0 Å for C and 7.0 Å for Al", "note": "The lattice lengths are the unstrained crystal's, and the bare levels the strained film's.", "bare_work_function_eV": 4.78}, "fit": "8 cells of Ti₅Al₂C₃(0001) on 6 of WC(10-11), with [5-4-10] along [11-2-3], in 66.0 Å² and 164 atoms; the film is strained by +2.4% and −0.7% in the plane and −0.4% along its normal", "values": {"work_of_separation_J_per_m2": 4.77, "shortest_distance_across_A": 2.34, "contact_potential_eV": 0.58}, "standard_errors": {}, "definitions": {"work_of_separation_J_per_m2": "The energy to part the interface into two relaxed slabs, with the film still strained.", "shortest_distance_across_A": "The shortest distance between an atom of the substrate and one of the film.", "contact_potential_eV": "The film's work function less the substrate's, on the bare faces that join."}, "search": ["the learned potential PET-MAD, with D3's dispersion, relaxed 48 placings of 3 pairs of endings, and has a work of separation of 5.48 J/m² for this one", "WC ends, before relaxing and in one cell of its face, in W, C at 0.3 Å, W at 1.9 Å, C at 2.2 Å", "Ti₅Al₂C₃ ends, before relaxing and in one cell of its face, in Ti, C at 1.1 Å, Ti at 2.4 Å"], "other_endings": ["in the same DFT with Ti₅Al₂C₃ ending in Al, Ti at 2.3 Å, which ranks 0.97 J/m² behind: contact potential +0.18 eV and work of separation 3.82 J/m², with a bare work function of 4.37 eV for Ti₅Al₂C₃ and Al–C nearest across (its joined cell's furthest atom, of Al, moved 0.57 Å)", "in the same DFT with Ti₅Al₂C₃ ending in Al, Ti at 2.3 Å, which ranks 1.02 J/m² behind: contact potential +0.17 eV and work of separation 3.75 J/m², with a bare work function of 4.37 eV for Ti₅Al₂C₃ and Al–C nearest across (its joined cell's furthest atom, of Al, moved 0.59 Å)"], "bonding": "shortest distance across 2.34 Å (Ti–C, the film's atom first); contacts within 1.17 times their covalent radii and 0.7 Å of both atoms' shortest: Ti–C 9.1 per nm² at 2.34–2.72 Å, Ti–W 22.7 per nm² at 2.66–3.32 Å", "structure": {"cell_A": [[-2.905, 7.577, 0.0], [-7.262, -3.789, 0.0], [0.0, 0.0, 40.96]], "symbols": "C W C W C W C W C W C W C W C W C W C W C W C W C W C W C W C W C W C W C W C W C W C W C W C W C W C W C W C W C W C W C W C W C W C W C W C W C W C W C W C W C W C W Al Ti C Ti Al Ti C Ti C Ti Al Ti C Ti Al Ti C Ti C Ti Al Ti C Ti Al Ti C Ti C Ti Al Ti C Ti Al Ti C Ti C Ti Al Ti C Ti Al Ti C Ti C Ti Al Ti C Ti Al Ti C Ti C Ti Al Ti C Ti Al Ti C Ti C Ti Al Ti C Ti Al Ti C Ti C Ti", "substrate_atoms": 84, "positions_from_the_learned_potential_A": [[-4.36, 6.73, 6.74], [-5.81, 5.19, 7.02], [-4.36, 4.65, 8.58], [-4.36, 6.81, 8.87], [-2.91, -1.28, 10.47], [-4.36, 4.69, 10.78], [-5.81, 4.18, 12.36], [-2.9, -1.22, 12.67], [-4.36, 5.84, 14.24], [-5.81, 4.23, 14.56], [-2.91, -0.07, 16.09], [-4.34, 5.9, 16.45], [-5.79, 5.42, 18.05], [-7.25, 3.79, 18.25], [-2.91, 2.94, 6.74], [-4.36, 1.4, 7.02], [-2.91, 0.86, 8.58], [-2.91, 3.02, 8.87], [-4.36, 2.51, 10.47], [-2.9, 0.9, 10.78], [-4.36, 0.39, 12.36], [-4.36, 2.57, 12.67], [-2.91, 2.06, 14.25], [-4.36, 0.44, 14.56], [-4.36, 3.71, 16.12], [-2.92, 2.08, 16.49], [-4.39, 1.59, 18.18], [-5.87, -0.06, 18.29], [-8.72, 2.94, 6.74], [-2.9, 5.19, 7.02], [-8.72, 0.86, 8.58], [-8.72, 3.02, 8.87], [-2.91, 6.3, 10.47], [-8.71, 0.9, 10.78], [-2.9, 4.18, 12.36], [-2.9, 6.35, 12.67], [-8.71, 2.05, 14.25], [-2.9, 4.23, 14.56], [-2.9, 7.51, 16.08], [-8.7, 2.1, 16.47], [-2.89, 5.42, 18.07], [-4.38, 3.78, 18.26], [-7.26, -0.84, 6.74], [-1.45, 1.4, 7.02], [-7.26, -2.93, 8.58], [-7.26, -0.77, 8.87], [-1.45, 2.51, 10.47], [-7.26, -2.89, 10.78], [-1.45, 0.39, 12.36], [-1.45, 2.57, 12.67], [-7.26, -1.73, 14.25], [-1.46, 0.44, 14.55], [-1.45, 3.72, 16.13], [-7.27, -1.69, 16.47], [-1.48, 1.58, 18.1], [-2.91, -0.04, 18.27], [-5.81, 2.94, 6.74], [-7.26, 1.4, 7.02], [-5.81, 0.86, 8.58], [-5.81, 3.02, 8.87], [-7.26, 2.51, 10.47], [-5.81, 0.9, 10.78], [-7.26, 0.39, 12.36], [-7.26, 2.57, 12.67], [-5.81, 2.06, 14.26], [-7.26, 0.44, 14.57], [-7.25, 3.72, 16.1], [-5.81, 2.09, 16.49], [-7.27, 1.61, 18.16], [-1.53, 3.75, 18.28], [-4.36, -0.84, 6.74], [-5.81, -2.39, 7.02], [-7.26, 4.65, 8.58], [-4.36, -0.77, 8.87], [-5.81, -1.28, 10.47], [-7.26, 4.69, 10.78], [-8.71, 4.18, 12.36], [-5.81, -1.22, 12.67], [-4.36, -1.73, 14.24], [-8.71, 4.23, 14.55], [-5.82, -0.06, 16.12], [-4.36, -1.68, 16.46], [-5.81, -2.17, 18.06], [-10.14, 3.77, 18.25], [-1.99, 4.24, 34.22], [-1.67, 2.49, 32.0], [-3.36, 3.12, 30.85], [-1.97, 4.22, 29.71], [-1.66, 2.48, 27.47], [-1.97, 4.22, 25.19], [-3.36, 3.12, 24.14], [-1.66, 2.49, 22.86], [-1.98, 4.24, 21.6], [-3.33, 3.08, 20.57], [-5.08, 3.76, 34.22], [-4.76, 2.01, 32.0], [-6.45, 2.64, 30.85], [-5.06, 3.75, 29.71], [-4.75, 2.0, 27.47], [-5.05, 3.74, 25.19], [-6.45, 2.65, 24.14], [-4.76, 2.03, 22.86], [-5.07, 3.75, 21.54], [-6.43, 2.58, 20.45], [-8.16, 3.29, 34.22], [-7.84, 1.54, 32.0], [-9.54, 2.17, 30.85], [-8.14, 3.27, 29.71], [-7.83, 1.53, 27.47], [-8.14, 3.27, 25.19], [-9.54, 2.17, 24.13], [-7.86, 1.57, 22.85], [-8.15, 3.26, 21.51], [-2.29, 5.93, 20.36], [-3.99, 6.6, 34.22], [-3.67, 4.86, 32.0], [-5.36, 5.49, 30.85], [-3.97, 6.59, 29.71], [-3.66, 4.84, 27.47], [-3.96, 6.58, 25.19], [-5.37, 5.48, 24.12], [-3.69, 4.87, 22.82], [-3.97, 6.57, 21.5], [-5.43, 5.5, 20.34], [-4.17, -1.45, 34.22], [-6.75, 4.38, 32.0], [-5.54, -2.57, 30.85], [-4.15, -1.46, 29.71], [-6.74, 4.37, 27.47], [-4.15, -1.47, 25.19], [-5.54, -2.58, 24.12], [-6.76, 4.37, 22.79], [-4.16, -1.48, 21.51], [-5.61, -2.54, 20.36], [-7.25, -1.92, 34.22], [-9.84, 3.91, 32.0], [-1.37, 0.75, 30.85], [-7.23, -1.94, 29.71], [-9.83, 3.9, 27.47], [-7.23, -1.94, 25.19], [-1.36, 0.74, 24.12], [-9.83, 3.88, 22.79], [-7.23, -1.94, 21.55], [-1.38, 0.78, 20.43], [-3.08, 1.39, 34.22], [-2.76, -0.35, 32.0], [-4.45, 0.28, 30.85], [-3.06, 1.38, 29.71], [-2.75, -0.36, 27.47], [-3.06, 1.37, 25.19], [-4.45, 0.27, 24.13], [-2.74, -0.38, 22.82], [-3.03, 1.37, 21.63], [-4.43, 0.33, 20.52], [-6.17, 0.92, 34.22], [-5.85, -0.83, 32.0], [-7.54, -0.2, 30.85], [-6.15, 0.91, 29.71], [-5.84, -0.84, 27.47], [-6.14, 0.9, 25.19], [-7.53, -0.2, 24.13], [-5.83, -0.84, 22.85], [-6.12, 0.93, 21.65], [-7.5, -0.15, 20.59]], "relaxed_positions_A": [[-4.36, 6.73, 6.74], [-5.81, 5.19, 7.02], [-4.36, 4.65, 8.58], [-4.36, 6.81, 8.87], [-2.91, -1.28, 10.47], [-4.36, 4.69, 10.78], [-5.81, 4.18, 12.36], [-2.9, -1.22, 12.67], [-4.36, 5.85, 14.24], [-5.81, 4.24, 14.55], [-2.91, -0.05, 16.1], [-4.35, 5.92, 16.44], [-5.79, 5.44, 18.06], [-7.23, 3.82, 18.22], [-2.91, 2.94, 6.74], [-4.36, 1.4, 7.02], [-2.91, 0.86, 8.58], [-2.91, 3.02, 8.87], [-4.36, 2.51, 10.47], [-2.9, 0.9, 10.78], [-4.36, 0.39, 12.36], [-4.36, 2.57, 12.67], [-2.91, 2.07, 14.25], [-4.36, 0.45, 14.55], [-4.37, 3.72, 16.11], [-2.92, 2.11, 16.46], [-4.38, 1.6, 18.16], [-5.87, -0.04, 18.27], [-8.72, 2.94, 6.74], [-2.9, 5.19, 7.02], [-8.72, 0.86, 8.58], [-8.72, 3.02, 8.87], [-2.91, 6.3, 10.47], [-8.71, 0.9, 10.78], [-2.9, 4.18, 12.36], [-2.9, 6.35, 12.67], [-8.72, 2.06, 14.24], [-2.91, 4.24, 14.55], [-2.9, 7.53, 16.09], [-8.71, 2.12, 16.46], [-2.89, 5.47, 18.08], [-4.36, 3.83, 18.22], [-7.26, -0.84, 6.74], [-1.45, 1.4, 7.02], [-7.26, -2.93, 8.58], [-7.26, -0.77, 8.87], [-1.45, 2.51, 10.47], [-7.26, -2.89, 10.78], [-1.45, 0.39, 12.36], [-1.45, 2.57, 12.67], [-7.26, -1.72, 14.24], [-1.46, 0.45, 14.54], [-1.45, 3.74, 16.12], [-7.27, -1.67, 16.44], [-1.47, 1.58, 18.07], [-2.93, -0.0, 18.26], [-5.81, 2.94, 6.74], [-7.26, 1.4, 7.02], [-5.81, 0.86, 8.58], [-5.81, 3.02, 8.87], [-7.26, 2.51, 10.47], [-5.81, 0.9, 10.78], [-7.26, 0.39, 12.36], [-7.26, 2.57, 12.67], [-5.81, 2.06, 14.25], [-7.26, 0.45, 14.55], [-7.26, 3.73, 16.1], [-5.82, 2.11, 16.48], [-7.28, 1.63, 18.21], [-1.54, 3.76, 18.24], [-4.36, -0.84, 6.74], [-5.81, -2.39, 7.02], [-7.26, 4.65, 8.58], [-4.36, -0.77, 8.87], [-5.81, -1.28, 10.47], [-7.26, 4.69, 10.78], [-8.71, 4.18, 12.36], [-5.81, -1.22, 12.67], [-4.36, -1.72, 14.24], [-8.72, 4.24, 14.54], [-5.82, -0.05, 16.12], [-4.35, -1.67, 16.44], [-5.8, -2.18, 18.05], [-10.15, 3.82, 18.23], [-1.99, 4.24, 34.25], [-1.67, 2.49, 32.03], [-3.36, 3.12, 30.88], [-1.97, 4.22, 29.74], [-1.66, 2.48, 27.5], [-1.97, 4.22, 25.22], [-3.36, 3.12, 24.16], [-1.65, 2.48, 22.88], [-1.97, 4.23, 21.57], [-3.35, 3.06, 20.57], [-5.08, 3.76, 34.25], [-4.76, 2.01, 32.03], [-6.45, 2.64, 30.88], [-5.06, 3.75, 29.74], [-4.75, 2.0, 27.5], [-5.05, 3.74, 25.22], [-6.45, 2.64, 24.16], [-4.76, 2.02, 22.89], [-5.06, 3.74, 21.57], [-6.45, 2.6, 20.49], [-8.16, 3.29, 34.25], [-7.84, 1.54, 32.03], [-9.54, 2.17, 30.88], [-8.14, 3.27, 29.74], [-7.83, 1.53, 27.5], [-8.14, 3.27, 25.22], [-9.54, 2.17, 24.15], [-7.86, 1.56, 22.86], [-8.15, 3.26, 21.55], [-2.31, 5.94, 20.39], [-3.99, 6.6, 34.25], [-3.67, 4.85, 32.03], [-5.36, 5.49, 30.88], [-3.97, 6.59, 29.74], [-3.66, 4.84, 27.5], [-3.96, 6.58, 25.22], [-5.36, 5.47, 24.14], [-3.68, 4.86, 22.82], [-3.97, 6.57, 21.54], [-5.42, 5.49, 20.37], [-4.17, -1.45, 34.25], [-6.75, 4.38, 32.03], [-5.54, -2.57, 30.88], [-4.15, -1.46, 29.74], [-6.74, 4.37, 27.5], [-4.15, -1.47, 25.22], [-5.54, -2.57, 24.14], [-6.76, 4.38, 22.82], [-4.15, -1.47, 21.55], [-5.58, -2.54, 20.4], [-7.25, -1.92, 34.25], [-9.84, 3.91, 32.03], [-1.36, 0.75, 30.88], [-7.23, -1.94, 29.74], [-9.83, 3.9, 27.5], [-7.23, -1.94, 25.22], [-1.36, 0.74, 24.14], [-9.83, 3.89, 22.82], [-7.22, -1.93, 21.57], [-1.37, 0.77, 20.48], [-3.08, 1.39, 34.25], [-2.76, -0.35, 32.03], [-4.45, 0.28, 30.88], [-3.06, 1.38, 29.74], [-2.75, -0.36, 27.5], [-3.06, 1.37, 25.22], [-4.45, 0.27, 24.15], [-2.73, -0.38, 22.86], [-3.03, 1.37, 21.64], [-4.43, 0.31, 20.56], [-6.16, 0.92, 34.25], [-5.84, -0.83, 32.03], [-7.54, -0.2, 30.88], [-6.14, 0.91, 29.74], [-5.84, -0.84, 27.5], [-6.14, 0.9, 25.22], [-7.54, -0.19, 24.15], [-5.82, -0.85, 22.87], [-6.13, 0.92, 21.65], [-7.48, -0.16, 20.57]], "largest_force_eV_per_A": 0.046}, "run_times": ["structure search with the learned potential PET-MAD and D3 (164 atoms): 244 s on 16 vCPUs (AMD EPYC).", "r²SCAN+rVV10 relaxation of a slab in our DFT code, 7 runs (80 to 164 atoms): 27 to 501 s each on 16 vCPUs (AMD EPYC, Intel Xeon).", "r²SCAN+rVV10 single point of a slab in our DFT code, 7 runs (80 to 164 atoms): 22 to 341 s each on 16 vCPUs (AMD EPYC)."]}